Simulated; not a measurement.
{"formula": "CdSiP2", "space_group": "I-42d", "property": "core-level shift in X-ray photoemission", "of": {"line": "Si 2p", "reference": "silicon, in space group 227"}, "method": {"name": "r²SCAN without spin–orbit coupling, with a core electron taken out of one atom in a supercell of 64 atoms, and the valence electrons relaxed (ΔSCF). Our own script subtracts the reference crystal's result", "program": "VASP 6.6.1, with our DFT code and pydefect 0.10.1 for a charged supercell's images", "known_error": "In our tests on 31 lines of mostly covalent crystals with a gap and no oxygen or halogen, it missed the measured shifts by 0.3 eV on average, usually too high, and by about 0.9 in diamond, AlN and ZnS, while in ionic oxides most shifts were about 1 eV too high."}, "notes": ["The hole leaves the supercell charged. The screening part includes a correction of +0.19 eV for its periodic images, with the electrons' permittivity of 9.4 to 9.7 that our DFT code gives in r²SCAN.", "Counted from the valence band's top, as the known error's measurements of such crystals are too, a shift tells as much of that top as of the atom's charge. Counted from the Fermi level, as most spectra are, the line would lie higher by up to that top's real distance from the conduction band. The top is r²SCAN's, whose error differs between kinds of state, so a small shift between two crystals with unlike tops may be the functional's.", "The reference is counted from its valence band's top, so the shift is higher than it would be from its Fermi level, by up to its gap. The reference's hole is corrected for its periodic images, and that is subtracted with it.", "A positive shift is a higher binding energy than the reference's. The initial-state part is from the level's depth in the ground state, and the screening part is positive where the hole is screened less well than in the reference. Satellites, vibrations and surfaces are left out.", "The level's depth is from the crystal's own cell, and the screening part from two runs of the supercell with the same settings, with the hole and without. There the hole's atom is a species of its own, and the others may have softer PAW files.", "The reference was calculated at its measured structure.", "The remaining notes are on the crystal's structure and ground state.", "The gap in r²SCAN is typically 20 to 30% too narrow, by our tests."], "structure": {"cell": {"a": 5.694, "c": 10.482}, "sites": [["Cd", "4a", 0, 0, 0], ["Si", "4b", 0, 0, 0.5], ["P", "8d", 0.2962, 0.25, 0.125]], "relaxed_in": "r²SCAN", "starting_structure": "a calculated one from the Open Quantum Materials Database"}, "values": {"binding_energy_from_the_valence_band_top_eV": 99.8, "binding_energy_shift_eV": 1.01, "initial_state_part_eV": 0.84, "screening_part_eV": 0.17, "counted_from": "the valence band's top", "reference_counted_from": "the valence band's top"}, "ground_state": {"method": "r²SCAN", "program": "our DFT code", "energy_above_hull_meV_per_atom": 0, "magnetic_order": "none"}, "run_times": {"this_property": ["Our DFT code, r²SCAN DFPT permittivity and Born charges with their ground state (8 atoms, 5×5×5 k-mesh, 5×5×5 k-mesh for the density and further k-points of its own for the field's response): 12 s on 16 vCPUs (AMD EPYC).", "Our DFT code, r²SCAN DFPT permittivity and Born charges with their ground state (2 atoms, 9×9×9 k-mesh, 9×9×9 k-mesh for the density and further k-points of its own for the field's response): 3 s on 4 vCPUs (AMD EPYC).", "pydefect, image-charge correction, 2 runs: 1 to 2 s each on 4 vCPUs (AMD EPYC).", "Its runs, timed or not, include those on its reference."]}}